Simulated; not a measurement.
{"formula": "C6H8AgN3O2", "space_group": "P2_1", "property": "Bader charges", "method": {"name": "r²SCAN+rVV10, with Bader's analysis of the density", "program": "our DFT code", "known_error": "In our tests on over 100 crystals, our DFT code's and VASP's mean charges of an element differed by 0.01 e in the median, and by about 0.3 e at most, in perchlorates, where our DFT code's match a calculation with all the electrons."}, "notes": ["Sites are numbered by element in the order of the structure's list, and are given only where an element's atoms differ by 0.05 e or more.", "A Bader charge is not an oxidation state: in a salt it's usually smaller, and in an alloy it also counts how the atoms share the space.", "Our own script averages the atoms' charges, and gives any maximum of the density on a bond between two like atoms of a non-metal or metalloid to those atoms.", "The remaining notes are on the crystal's structure and ground state.", "r²SCAN+rVV10 puts Cu's and Ag's filled d levels too high, so such a compound's gap is typically 0.6 to 1.1 eV too narrow, and can close."], "values": {"mean_charges_e": {"Ag": 0.54, "C": 0.66, "O": -1.29, "N": -1.26, "H": 0.23}, "charges_of_unlike_sites_e": {"C1": 1.06, "C2": 0.42, "C3": 0.33, "C4": 1.73, "C5": 0.03, "C6": 0.38, "N1": -1.12, "N2": -1.3, "N3": -1.38, "H1": 0.17, "H2": 0.44, "H3": 0.45, "H4": 0.55, "H5": 0.03, "H6": 0.12, "H7": 0.04, "H8": 0.06}, "mean_basin_volumes_Å3": {"Ag": 24.7, "C": 7.8, "O": 16.9, "N": 13.1, "H": 4.7}}, "structure": {"cell": {"a": 5.697, "b": 7.334, "c": 9.015, "beta": 104.24}, "sites": [["Ag", "2a", -0.009, 0.0005, 0.2884], ["C", "2a", 0.1663, 0.4404, 0.4079], ["C", "2a", 0.4421, 0.3498, 0.6074], ["C", "2a", 0.4075, 0.9657, 0.119], ["C", "2a", 0.4376, 0.906, 0.9613], ["C", "2a", 0.4614, 0.8011, 0.2286], ["C", "2a", 0.5347, 0.3298, 0.4814], ["O", "2a", 0.2519, 0.8697, 0.8593], ["O", "2a", 0.346, 0.395, 0.0518], ["N", "2a", 0.1635, 0.0396, 0.108], ["N", "2a", 0.211, 0.4205, 0.5586], ["N", "2a", 0.3583, 0.387, 0.3577], ["H", "2a", -0.0015, 0.4862, 0.3331], ["H", "2a", 0.0474, 0.9768, 0.0178], ["H", "2a", 0.1661, 0.1741, 0.0793], ["H", "2a", 0.3672, 0.387, 0.2433], ["H", "2a", 0.2967, 0.7196, 0.213], ["H", "2a", 0.2957, 0.7761, 0.5318], ["H", "2a", 0.4032, 0.215, 0.805], ["H", "2a", 0.4606, 0.5737, 0.839]], "relaxed_in": "r²SCAN+rVV10", "starting_structure": "a measured one from the Crystallography Open Database"}, "ground_state": {"method": "r²SCAN+rVV10", "program": "our DFT code", "energy_above_hull_meV_per_atom": 181, "magnetic_order": "none"}, "notes_on_the_results": {"notes": ["The remaining notes are on the crystal's structure and ground state.", "Its volume ends 5% smaller than in the measured structure from which it began. The calculation leaves out thermal and zero-point expansion."]}, "run_times": {"this_property": ["Our DFT code, r²SCAN+rVV10 single point with Bader charges (40 atoms, 120 k-points): 39 s on 16 vCPUs (Intel Xeon)."]}}